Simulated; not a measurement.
{"series": "The resistance of grain boundaries in Rh (fcc): twist on (110)", "what_changes": "the twist angle. A member keeps its usual name, which may be another description of the same boundary.", "about": "These values are gathered from the members' own records, and the series may have further members that aren't given here. A pair of members is compared in the methods that have both. The methods disagree on it if two put it in opposite orders, each by more than any stated margin, and it's otherwise too close to tell if one is within that margin. Signs are counted likewise. A percentage is null where the mean size is within the margin. Agreement between methods doesn't show that they're right.", "quantities": [{"quantity": "the specific resistance at 300 K, in fΩ m²", "methods_and_checks": ["Landauer transmission from plane-wave DFT, in r²SCAN, PBEsol and LAK (the meta-GGA of Lebeda, Aschebrock and Kümmel), across one flat, ordered boundary that r²SCAN relaxed from potentials' proposals. The resistance leaves out the perfect crystals' ballistic one. This method missed its lab check. As a share of what measured polycrystals show for each boundary crossed, which is itself uncertain by up to twofold, the median resistance of clean coincidence boundaries was about 90% in Al, 20% in Cu and 20% in Ni. Against less certain measurements it was about 50% in Au and 80% in Mo. Aluminium's coherent twin resisted 9 times as much as in its one measurement, in each of two programs. Earlier studies by this method missed too, as real boundaries in bulk metals resisted more than the calculated ones."], "members": [{"member": "Σ9 (110) twist boundary, at 38.9°", "note": "In the transmission's longer slab r²SCAN leaves a force of 0.11 eV/Å on a relaxed atom.", "r²SCAN": 0.412, "PBEsol": 0.42, "LAK": 0.403}, {"member": "Σ3 (110) twist boundary, at 70.5°", "note": "In the transmission's longer slab r²SCAN leaves a force of 0.11 eV/Å on a relaxed atom.", "r²SCAN": 0.435, "PBEsol": 0.453, "LAK": 0.415}], "agreement": {"margin": 0.02, "all methods": {"on_each_member's_sign": {"agree": 2, "disagree": 0}, "on_each_pair's_order": {"agree": 0, "disagree": 0, "too_close_to_tell": 1}}, "PBEsol against r²SCAN": {"on_each_member's_sign": {"agree": 2, "disagree": 0}, "on_each_pair's_order": {"agree": 1, "disagree": 0}, "mean_difference": 0.013, "mean_absolute_difference_as_percent_of_the_mean_size": 3.1, "mean_absolute_difference_in_changes_between_members_as_percent_of_their_mean_size": 43.5}, "LAK against r²SCAN": {"on_each_member's_sign": {"agree": 2, "disagree": 0}, "on_each_pair's_order": {"agree": 0, "disagree": 0, "too_close_to_tell": 1}, "mean_difference": -0.0145, "mean_absolute_difference_as_percent_of_the_mean_size": 3.4, "mean_absolute_difference_in_changes_between_members_as_percent_of_their_mean_size": 47.8}}}]}